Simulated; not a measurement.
{"formula": "Mn5Ge", "space_group": "Cmmm", "property": "orbital make-up of the electronic states", "method": {"name": "r²SCAN, with Löwdin's projections of the states", "program": "our DFT code", "known_error": "In our tests on 61 crystals, our DFT code and VASP agreed within 0.05 eV on a centre and 1 point on a share nine times in ten, but another choice of orbitals often changes a share by 10 to 60% of itself, and typically moves a centre by 0.1 eV, or by 0.3 for an early metal's d and 0.7 for a metal's p."}, "notes": ["Our DFT code projects the states on free atoms' orbitals, made orthogonal by Löwdin's method, and our own script averages over energy, so counts and shares are approximate.", "A shell's centre is the mean energy of the middle 80% of its filled states, over all its element's atoms, and its marks are the means around their 10% and 90% points. Its count includes its share of the bonds, so a formally empty shell has one too.", "Energies are from the Fermi level, and states are counted down to −12 eV, or −17 for Ge 4s and Ge 4p. A shell may have gaps between its marks, so its centre is a mean and needn't be a level. Weight in a distant band can pull a mark far out, and the centre too.", "Densities of states are of both spins, and are converged to about 5%, except beside narrow peaks and in dips. Those at the Fermi level are averaged over about 0.1 eV, so beside a steep edge they take in its tail.", "The rest of the states lies in shells that aren't named, such as most elements' outer s, or in no orbital, as between the atoms. Most metals' empty p shells aren't projected on, so their neighbours' counts and shares take in part of that weight.", "The remaining notes are on the crystal's structure and ground state.", "r²SCAN can give a metal moments that are too large, or that the real one lacks, and can choose the wrong order.", "r²SCAN's large moments on Mn made several metals' volumes over 5% too large in our tests."], "caution": "The crystal's structure or ground state is in some doubt; see the notes after the results.", "values": {"filled_shells": {"Mn 3d": {"electrons_per_atom": 5.7, "centre_eV": -2.93, "lower_mark_eV": -4.6, "upper_mark_eV": -0.9}, "Ge 4s": {"electrons_per_atom": 1.5, "centre_eV": -9.52, "lower_mark_eV": -10.9, "upper_mark_eV": -3.9}, "Ge 4p": {"electrons_per_atom": 3.5, "centre_eV": -3.95, "lower_mark_eV": -6.3, "upper_mark_eV": -1.1}}, "states_at_the_fermi_level_per_eV_per_atom": 0.66, "mean_states_per_eV_per_atom_in_ranges_from_the_fermi_level": {"−1.5 to 0 eV": 0.66, "−0.3 to 0 eV": 0.65, "0 to 0.3 eV": 0.7, "0 to 1.5 eV": 0.82}, "shares_at_the_fermi_level_percent": {"Mn 3d": 75, "Ge 4p": 7, "Ge 4s": 1, "the rest": 17}, "states_at_the_fermi_level_per_eV_per_atom_of_its_element": {"Mn 3d": 0.6, "Ge 4s": 0.028, "Ge 4p": 0.28}}, "structure": {"cell": {"a": 3.9, "b": 11.036, "c": 3.883}, "sites": [["Mn", "2a", 0, 0, 0], ["Mn", "4i", 0, 0.3343, 0], ["Mn", "4j", 0, 0.1675, 0.5], ["Ge", "2c", 0.5, 0, 0.5]], "relaxed_in": "r²SCAN", "starting_structure": "a calculated one from the Alexandria database"}, "ground_state": {"method": "r²SCAN", "program": "our DFT code", "energy_above_hull_meV_per_atom": 23, "magnetic_order": "ferrimagnetic", "kind_of_order_is_decided_in_this_method": false}, "notes_on_the_results": {"notes": ["Within 1.5 eV of the Fermi level the density of states, per eV and atom and averaged over about 0.1 eV, is highest (1.03) at the upper end of that range. Within 1.5 eV of the Fermi level it is lowest (0.48) at −0.90 eV.", "The remaining notes are on the crystal's structure and ground state.", "The magnetic order is undecided, since the runs disagree on how the lowest states rank.", "In its magnetic order, a distortion shifts atoms by up to 0.08 Å, which is averaged out in the structure that is given."]}, "run_times": {"this_property": ["Our DFT code, r²SCAN single point with density of states (6 atoms, 900 k-points, 5,508-point k-mesh for the density of states, spin-polarised): 65 s on 16 vCPUs (AMD EPYC)."]}}